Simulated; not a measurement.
{"material": "amorphous La₀.₉Mg₀.₁O₁.₄₅ on GaN", "family": "amorphous insulators on GaN and silicon carbide", "design": {"channel": "GaN", "host": "La", "guest": "Mg", "share": 0.1, "nitrogen": 0}, "what": "one periodic stack of amorphous La₀.₉Mg₀.₁O₁.₄₅ and GaN(0001), with two interfaces", "formula": "Ga120La36Mg4H18N120O67", "method": "Quenched from the melt with the learned potential PET-MAD, and partly relaxed in r²SCAN with the channel's inner planes held. The barriers use this stack's line-up, HSE06 edges for the channel, and dielectric-dependent PBE0 edges for the vibrating glass. The channel is two mirrored halves, whose backs are capped with hydrogen and face each other across a gap.", "check_against_measurements": {"summary": "Barriers for holes were compared with 18 photoemission values from three groups, mostly of simple oxides on GaN. A change of insulator within one group's values was 0.63 eV off, against 1.03 eV for predicting no change, but among the metal oxides alone it was hardly better than predicting no change. Barriers for electrons failed the same check (1.6 eV off, no better than no change), and oxynitrides, the interface's own dipole and the other properties are unchecked.", "properties": {"barrier for holes": {"bar": "missed, with an error in a change of 0.63 eV, where 0.5 was allowed and predicting no change gives 1.03", "least_change_taken_as_resolved": "0.65 eV"}}, "failed": {"barrier for electrons": "an error in a change of 1.63 eV, against a bar of 0.50 and 1.60 for predicting no change"}}, "known_limit": "Against 12 measured cases on GaN and SiC, ten of this method's conduction edges were within about 0.8 eV, as often high as low. MgO's was about 3 eV too low, and that of an oxide of Al and Ti 1.5 eV too high. So a change in the barrier for electrons between insulators was no better than predicting none.", "caveats": ["By our own rule, a cell is partly crystallised if its cations' strongest Bragg peak is over half a perfect crystal's. Glassy ones have 0.15 to 0.4 of it, and some lie between.", "The hybrid's gaps of these glasses can miss those of real films by about 2 eV either way. Silica's is 9.9 eV against a measured 8.9 (Afanas'ev and Stesmans, 2000), and MgO's barriers on GaN are 2.3 eV for holes and 0.1 for electrons, against a measured 1.2 and 2.8 (Supardan and colleagues, 2019)."], "against_photoemission": "This very pair wasn't compared. In the check's La₂O₃ on GaN, the barrier for holes is 0.97 eV below one group's measured value. This design may miss by another amount.", "quench_ps": 13.8, "partly_crystallised": false, "strongest_bragg_peak_of_the_cations": 0.288, "barriers_ev": {"electrons": 1.899, "holes": 0.112}, "r2scan_gap_at_one_k_point_ev": 1.962, "largest_force_left_ev_angstrom": 0.256, "structure_from_learned_potential": {"lattice_angstrom": [[9.567, 5.524, 0.0], [-9.567, 5.524, 0.0], [0.0, 0.0, 47.439]], "sites_fractional": [["Ga", 0.0046, 0.4948, 0.5923], ["Ga", 0.1629, 0.8293, 0.5936], ["Ga", 0.9995, 0.9984, 0.5924], ["Ga", 0.1847, 0.3338, 0.5912], ["Ga", 0.3389, 0.6676, 0.5921], ["Ga", 0.3294, 0.171, 0.5851], ["Ga", 0.4994, 0.4994, 0.5762], ["Ga", 0.6687, 0.8328, 0.594], ["Ga", 0.5081, 0.9999, 0.5904], ["Ga", 0.657, 0.3262, 0.5934], ["Ga", 0.8268, 0.653, 0.5926], ["Ga", 0.8348, 0.1691, 0.5944], ["N", 0.1697, 0.6671, 0.579], ["N", 0.334, 0.002, 0.5799], ["N", 0.1612, 0.1601, 0.5755], ["N", 0.3338, 0.503, 0.5748], ["N", 0.5037, 0.8315, 0.5777], ["N", 0.499, 0.3308, 0.5753], ["N", 0.6691, 0.6671, 0.5771], ["N", 0.8325, 0.9999, 0.5796], ["N", 0.6709, 0.1697, 0.578], ["N", 0.8315, 0.4899, 0.579], ["N", 0.9944, 0.8261, 0.5795], ["N", 0.0094, 0.3293, 0.5794], ["Ga", 0.1666, 0.6666, 0.5374], ["Ga", 0.3331, 0.9979, 0.5367], ["Ga", 0.1641, 0.1656, 0.5351], ["Ga", 0.3282, 0.5005, 0.5342], ["Ga", 0.5008, 0.8324, 0.5369], ["Ga", 0.5013, 0.3297, 0.5337], ["Ga", 0.6729, 0.673, 0.5353], ["Ga", 0.8332, 0.001, 0.5379], ["Ga", 0.6685, 0.1674, 0.5371], ["Ga", 0.8334, 0.4985, 0.5375], ["Ga", 0.9998, 0.8328, 0.5376], ["Ga", 0.0001, 0.332, 0.5377], ["N", 0.0, 0.5, 0.5232], ["N", 0.1667, 0.8333, 0.5232], ["N", 0.0, 0.0, 0.5232], ["N", 0.1667, 0.3333, 0.5232], ["N", 0.3333, 0.6667, 0.5232], ["N", 0.3333, 0.1667, 0.5232], ["N", 0.5, 0.5, 0.5232], ["N", 0.6667, 0.8333, 0.5232], ["N", 0.5, 0.0, 0.5232], ["N", 0.6667, 0.3333, 0.5232], ["N", 0.8333, 0.6667, 0.5232], ["N", 0.8333, 0.1667, 0.5232], ["Ga", 0.0, 0.5, 0.482], ["Ga", 0.1667, 0.8333, 0.482], ["Ga", 0.0, 0.0, 0.482], ["Ga", 0.1667, 0.3333, 0.482], ["Ga", 0.3333, 0.6667, 0.482], ["Ga", 0.3333, 0.1667, 0.482], ["Ga", 0.5, 0.5, 0.482], ["Ga", 0.6667, 0.8333, 0.482], ["Ga", 0.5, 0.0, 0.482], ["Ga", 0.6667, 0.3333, 0.482], ["Ga", 0.8333, 0.6667, 0.482], ["Ga", 0.8333, 0.1667, 0.482], ["N", 0.1667, 0.6667, 0.4685], ["N", 0.3333, 1.0, 0.4685], ["N", 0.1667, 0.1667, 0.4685], ["N", 0.3333, 0.5, 0.4685], ["N", 0.5, 0.8333, 0.4685], ["N", 0.5, 0.3333, 0.4685], ["N", 0.6667, 0.6667, 0.4685], ["N", 0.8333, 1.0, 0.4685], ["N", 0.6667, 0.1667, 0.4685], ["N", 0.8333, 0.5, 0.4685], ["N", 0.0, 0.8333, 0.4685], ["N", 1.0, 0.3333, 0.4685], ["Ga", 0.1667, 0.6667, 0.4272], ["Ga", 0.3333, 1.0, 0.4272], ["Ga", 0.1667, 0.1667, 0.4272], ["Ga", 0.3333, 0.5, 0.4272], ["Ga", 0.5, 0.8333, 0.4272], ["Ga", 0.5, 0.3333, 0.4272], ["Ga", 0.6667, 0.6667, 0.4272], ["Ga", 0.8333, 1.0, 0.4272], ["Ga", 0.6667, 0.1667, 0.4272], ["Ga", 0.8333, 0.5, 0.4272], ["Ga", 0.0, 0.8333, 0.4272], ["Ga", 1.0, 0.3333, 0.4272], ["N", 0.0, 0.5, 0.4137], ["N", 0.1667, 0.8333, 0.4137], ["N", 0.0, 0.0, 0.4137], ["N", 0.1667, 0.3333, 0.4137], ["N", 0.3333, 0.6667, 0.4137], ["N", 0.3333, 0.1667, 0.4137], ["N", 0.5, 0.5, 0.4137], ["N", 0.6667, 0.8333, 0.4137], ["N", 0.5, 0.0, 0.4137], ["N", 0.6667, 0.3333, 0.4137], ["N", 0.8333, 0.6667, 0.4137], ["N", 0.8333, 0.1667, 0.4137], ["Ga", 0.0, 0.5, 0.3725], ["Ga", 0.1667, 0.8333, 0.3725], ["Ga", 0.0, 0.0, 0.3725], ["Ga", 0.1667, 0.3333, 0.3725], ["Ga", 0.3333, 0.6667, 0.3725], ["Ga", 0.3333, 0.1667, 0.3725], ["Ga", 0.5, 0.5, 0.3725], ["Ga", 0.6667, 0.8333, 0.3725], ["Ga", 0.5, 0.0, 0.3725], ["Ga", 0.6667, 0.3333, 0.3725], ["Ga", 0.8333, 0.6667, 0.3725], ["Ga", 0.8333, 0.1667, 0.3725], ["N", 0.1667, 0.6667, 0.359], ["N", 0.3333, 1.0, 0.359], ["N", 0.1667, 0.1667, 0.359], ["N", 0.3333, 0.5, 0.359], ["N", 0.5, 0.8333, 0.359], ["N", 0.5, 0.3333, 0.359], ["N", 0.6667, 0.6667, 0.359], ["N", 0.8333, 1.0, 0.359], ["N", 0.6667, 0.1667, 0.359], ["N", 0.8333, 0.5, 0.359], ["N", 0.0, 0.8333, 0.359], ["N", 1.0, 0.3333, 0.359], ["H", 0.3333, 1.0, 0.3375], ["H", 0.1667, 0.1667, 0.3375], ["H", 0.3333, 0.5, 0.3375], ["H", 0.5, 0.8333, 0.3375], ["H", 0.6667, 0.6667, 0.3375], ["H", 0.6667, 0.1667, 0.3375], ["H", 0.8333, 0.5, 0.3375], ["H", 0.0, 0.8333, 0.3375], ["H", 1.0, 0.3333, 0.3375], ["Ga", 0.9933, 0.4921, 0.0017], ["Ga", 0.1642, 0.824, 0.9987], ["Ga", 0.0007, 0.002, 0.0085], ["Ga", 0.1721, 0.3376, 0.0018], ["Ga", 0.3298, 0.6688, 0.0008], ["Ga", 0.3217, 0.1544, 0.996], ["Ga", 0.4995, 0.4968, 0.0006], ["Ga", 0.6646, 0.8314, 0.9972], ["Ga", 0.501, 0.0027, 0.9986], ["Ga", 0.665, 0.3334, 0.0098], ["Ga", 0.8308, 0.6678, 0.999], ["Ga", 0.8386, 0.1675, 0.9983], ["N", 0.1598, 0.66, 0.0142], ["N", 0.3294, 0.9943, 0.0121], ["N", 0.1685, 0.168, 0.0147], ["N", 0.3376, 0.5049, 0.0146], ["N", 0.5026, 0.8378, 0.013], ["N", 0.4908, 0.323, 0.0128], ["N", 0.6667, 0.6674, 0.0133], ["N", 0.83, 0.9975, 0.0128], ["N", 0.6713, 0.1674, 0.0133], ["N", 0.8308, 0.503, 0.015], ["N", 0.001, 0.8333, 0.0131], ["N", 0.9997, 0.3293, 0.0145], ["Ga", 0.1666, 0.6662, 0.055], ["Ga", 0.3329, 0.9994, 0.0537], ["Ga", 0.1692, 0.1689, 0.0559], ["Ga", 0.3341, 0.5016, 0.0551], ["Ga", 0.5006, 0.8339, 0.0541], ["Ga", 0.4958, 0.332, 0.0554], ["Ga", 0.6668, 0.6675, 0.0543], ["Ga", 0.8303, 0.9992, 0.0552], ["Ga", 0.6671, 0.1638, 0.0555], ["Ga", 0.8355, 0.5028, 0.0562], ["Ga", 0.0007, 0.8313, 0.0554], ["Ga", 0.9999, 0.3325, 0.0551], ["N", 0.0, 0.5, 0.0682], ["N", 0.1667, 0.8333, 0.0682], ["N", 0.0, 0.0, 0.0682], ["N", 0.1667, 0.3333, 0.0682], ["N", 0.3333, 0.6667, 0.0682], ["N", 0.3333, 0.1667, 0.0682], ["N", 0.5, 0.5, 0.0682], ["N", 0.6667, 0.8333, 0.0682], ["N", 0.5, 0.0, 0.0682], ["N", 0.6667, 0.3333, 0.0682], ["N", 0.8333, 0.6667, 0.0682], ["N", 0.8333, 0.1667, 0.0682], ["Ga", 0.0, 0.5, 0.1095], ["Ga", 0.1667, 0.8333, 0.1095], ["Ga", 0.0, 0.0, 0.1095], ["Ga", 0.1667, 0.3333, 0.1095], ["Ga", 0.3333, 0.6667, 0.1095], ["Ga", 0.3333, 0.1667, 0.1095], ["Ga", 0.5, 0.5, 0.1095], ["Ga", 0.6667, 0.8333, 0.1095], ["Ga", 0.5, 0.0, 0.1095], ["Ga", 0.6667, 0.3333, 0.1095], ["Ga", 0.8333, 0.6667, 0.1095], ["Ga", 0.8333, 0.1667, 0.1095], ["N", 0.1667, 0.6667, 0.123], ["N", 0.3333, 1.0, 0.123], ["N", 0.1667, 0.1667, 0.123], ["N", 0.3333, 0.5, 0.123], ["N", 0.5, 0.8333, 0.123], ["N", 0.5, 0.3333, 0.123], ["N", 0.6667, 0.6667, 0.123], ["N", 0.8333, 1.0, 0.123], ["N", 0.6667, 0.1667, 0.123], ["N", 0.8333, 0.5, 0.123], ["N", 0.0, 0.8333, 0.123], ["N", 1.0, 0.3333, 0.123], ["Ga", 0.1667, 0.6667, 0.1642], ["Ga", 0.3333, 1.0, 0.1642], ["Ga", 0.1667, 0.1667, 0.1642], ["Ga", 0.3333, 0.5, 0.1642], ["Ga", 0.5, 0.8333, 0.1642], ["Ga", 0.5, 0.3333, 0.1642], ["Ga", 0.6667, 0.6667, 0.1642], ["Ga", 0.8333, 1.0, 0.1642], ["Ga", 0.6667, 0.1667, 0.1642], ["Ga", 0.8333, 0.5, 0.1642], ["Ga", 0.0, 0.8333, 0.1642], ["Ga", 1.0, 0.3333, 0.1642], ["N", 0.0, 0.5, 0.1777], ["N", 0.1667, 0.8333, 0.1777], ["N", 0.0, 0.0, 0.1777], ["N", 0.1667, 0.3333, 0.1777], ["N", 0.3333, 0.6667, 0.1777], ["N", 0.3333, 0.1667, 0.1777], ["N", 0.5, 0.5, 0.1777], ["N", 0.6667, 0.8333, 0.1777], ["N", 0.5, 0.0, 0.1777], ["N", 0.6667, 0.3333, 0.1777], ["N", 0.8333, 0.6667, 0.1777], ["N", 0.8333, 0.1667, 0.1777], ["Ga", 0.0, 0.5, 0.219], ["Ga", 0.1667, 0.8333, 0.219], ["Ga", 0.0, 0.0, 0.219], ["Ga", 0.1667, 0.3333, 0.219], ["Ga", 0.3333, 0.6667, 0.219], ["Ga", 0.3333, 0.1667, 0.219], ["Ga", 0.5, 0.5, 0.219], ["Ga", 0.6667, 0.8333, 0.219], ["Ga", 0.5, 0.0, 0.219], ["Ga", 0.6667, 0.3333, 0.219], ["Ga", 0.8333, 0.6667, 0.219], ["Ga", 0.8333, 0.1667, 0.219], ["N", 0.1667, 0.6667, 0.2325], ["N", 0.3333, 1.0, 0.2325], ["N", 0.1667, 0.1667, 0.2325], ["N", 0.3333, 0.5, 0.2325], ["N", 0.5, 0.8333, 0.2325], ["N", 0.5, 0.3333, 0.2325], ["N", 0.6667, 0.6667, 0.2325], ["N", 0.8333, 1.0, 0.2325], ["N", 0.6667, 0.1667, 0.2325], ["N", 0.8333, 0.5, 0.2325], ["N", 0.0, 0.8333, 0.2325], ["N", 1.0, 0.3333, 0.2325], ["H", 0.3333, 1.0, 0.254], ["H", 0.1667, 0.1667, 0.254], ["H", 0.3333, 0.5, 0.254], ["H", 0.5, 0.8333, 0.254], ["H", 0.6667, 0.6667, 0.254], ["H", 0.6667, 0.1667, 0.254], ["H", 0.8333, 0.5, 0.254], ["H", 0.0, 0.8333, 0.254], ["H", 1.0, 0.3333, 0.254], ["O", 0.4208, 0.8347, 0.8851], ["O", 0.6687, 0.0563, 0.8122], ["La", 0.6575, 0.9744, 0.6629], ["O", 0.831, 0.64, 0.8085], ["La", 0.937, 0.6211, 0.7235], ["O", 0.2869, 0.3222, 0.8669], ["Mg", 0.1254, 0.9517, 0.7196], ["O", 0.6704, 0.8046, 0.6326], ["O", 0.8908, 0.0677, 0.685], ["O", 0.3323, 0.367, 0.7314], ["O", 0.7024, 0.1553, 0.9063], ["La", 0.5896, 0.8141, 0.799], ["O", 0.2839, 0.6373, 0.7322], ["O", 0.4556, 0.5827, 0.9142], ["La", 0.0646, 0.1017, 0.865], ["La", 0.8526, 0.6667, 0.8635], ["O", 0.5964, 0.3074, 0.6304], ["La", 0.9087, 0.1596, 0.7953], ["O", 0.1651, 0.8353, 0.6324], ["La", 0.8111, 0.4026, 0.6571], ["O", 0.702, 0.3099, 0.7845], ["O", 0.0904, 0.392, 0.9098], ["La", 0.4623, 0.2949, 0.7058], ["O", 0.4432, 0.0742, 0.8465], ["O", 0.8208, 0.9259, 0.7831], ["O", 0.7833, 0.6135, 0.6305], ["La", 0.0542, 0.2293, 0.6546], ["O", 0.6288, 0.8249, 0.8477], ["O", 0.0337, 0.6137, 0.8533], ["La", 0.6761, 0.5889, 0.9235], ["O", 0.7416, 0.379, 0.8502], ["La", 0.232, 0.8462, 0.8552], ["La", 0.9003, 0.4637, 0.8118], ["La", 0.2327, 0.7065, 0.7764], ["O", 0.4418, 0.1595, 0.7488], ["O", 0.9443, 0.4507, 0.9645], ["La", 0.4861, 0.0935, 0.7968], ["O", 0.3435, 0.6462, 0.8187], ["La", 0.8091, 0.012, 0.9216], ["La", 0.938, 0.382, 0.8796], ["O", 0.3741, 0.8657, 0.6759], ["La", 0.0606, 0.9224, 0.9351], ["O", 0.6046, 0.8705, 0.7109], ["O", 0.0908, 0.1234, 0.813], ["La", 0.4513, 0.644, 0.8697], ["O", 0.8507, 0.6739, 0.9609], ["O", 0.0321, 0.8859, 0.8478], ["La", 0.4091, 0.933, 0.7215], ["La", 0.293, 0.3223, 0.9265], ["La", 0.6679, 0.2676, 0.9388], ["O", 0.0128, 0.3431, 0.8322], ["O", 0.1674, 0.4292, 0.6823], ["La", 0.1954, 0.6418, 0.6611], ["O", 0.5035, 0.4958, 0.9624], ["O", 0.9759, 0.6328, 0.6755], ["O", 0.17, 0.8175, 0.7364], ["La", 0.6295, 0.486, 0.7802], ["O", 0.2667, 0.1233, 0.9592], ["O", 0.5259, 0.3242, 0.9132], ["La", 0.4761, 0.6232, 0.7214], ["O", 0.5165, 0.0476, 0.9607], ["O", 0.0276, 0.0201, 0.6305], ["O", 0.0036, 0.5264, 0.764], ["O", 0.0702, 0.0229, 0.7513], ["La", 0.0064, 0.8846, 0.7978], ["O", 0.4633, 0.8997, 0.7697], ["La", 0.2435, 0.404, 0.8216], ["O", 0.8339, 0.1813, 0.6336], ["O", 0.2708, 0.0683, 0.6927], ["O", 0.8795, 0.1803, 0.747], ["La", 0.5117, 0.5441, 0.6388], ["La", 0.5104, 0.3154, 0.8619], ["Mg", 0.972, 0.6093, 0.9442], ["O", 0.8522, 0.1675, 0.9596], ["O", 0.195, 0.8962, 0.9027], ["La", 0.0981, 0.3953, 0.7298], ["O", 0.1833, 0.3513, 0.9642], ["La", 0.3564, 0.868, 0.9313], ["O", 0.3378, 0.6952, 0.9626], ["Mg", 0.4742, 0.6517, 0.9512], ["O", 0.6138, 0.5566, 0.8697], ["O", 0.1429, 0.7875, 0.96], ["Mg", 0.0245, 0.3462, 0.9477], ["La", 0.2598, 0.2124, 0.7688], ["O", 0.011, 0.4797, 0.6306], ["O", 0.062, 0.1113, 0.916], ["O", 0.5211, 0.9972, 0.6283], ["La", 0.8394, 0.961, 0.7291], ["O", 0.6579, 0.8214, 0.9582], ["O", 0.5294, 0.5142, 0.6824], ["La", 0.6306, 0.0298, 0.861], ["O", 0.5849, 0.1618, 0.6924], ["O", 0.4307, 0.3339, 0.8068], ["La", 0.9396, 0.8109, 0.6563], ["O", 0.8965, 0.3977, 0.7062], ["O", 0.1502, 0.3485, 0.777], ["La", 0.7209, 0.2555, 0.736], ["O", 0.2751, 0.3259, 0.6241], ["O", 0.8681, 0.1053, 0.8737], ["O", 0.3577, 0.6366, 0.6294], ["O", 0.6851, 0.4564, 0.7329], ["O", 0.5669, 0.6441, 0.7652], ["O", 0.8528, 0.5183, 0.9109], ["La", 0.366, 0.0405, 0.6506], ["O", 0.9306, 0.8265, 0.7063], ["O", 0.8466, 0.8161, 0.9061], ["O", 0.2247, 0.884, 0.8035]]}, "structure_after_r2scan": {"lattice_angstrom": [[9.567, 5.524, 0.0], [-9.567, 5.524, 0.0], [0.0, 0.0, 47.439]], "sites_fractional": [["Ga", 0.006, 0.4977, 0.5928], ["Ga", 0.1654, 0.8345, 0.5939], ["Ga", 0.9996, 0.9997, 0.5918], ["Ga", 0.1841, 0.3317, 0.5896], ["Ga", 0.3381, 0.6673, 0.5924], ["Ga", 0.3275, 0.1866, 0.5907], ["Ga", 0.4987, 0.4996, 0.5771], ["Ga", 0.6671, 0.8352, 0.594], ["Ga", 0.5056, 0.0029, 0.5907], ["Ga", 0.6573, 0.3289, 0.5932], ["Ga", 0.8287, 0.6565, 0.5927], ["Ga", 0.8345, 0.1704, 0.5945], ["N", 0.1705, 0.6698, 0.5792], ["N", 0.3339, 0.0106, 0.5808], ["N", 0.1583, 0.159, 0.5745], ["N", 0.3329, 0.5032, 0.5746], ["N", 0.5018, 0.8332, 0.5779], ["N", 0.5, 0.3326, 0.575], ["N", 0.6685, 0.6688, 0.5773], ["N", 0.8313, 0.0011, 0.5795], ["N", 0.6713, 0.1717, 0.578], ["N", 0.8332, 0.4928, 0.5791], ["N", 0.9951, 0.8277, 0.5793], ["N", 0.0097, 0.3315, 0.5795], ["Ga", 0.1669, 0.6673, 0.5378], ["Ga", 0.3328, 0.0011, 0.5382], ["Ga", 0.1651, 0.1651, 0.5351], ["Ga", 0.3288, 0.5006, 0.5343], ["Ga", 0.5005, 0.833, 0.5372], ["Ga", 0.5005, 0.3288, 0.5345], ["Ga", 0.6725, 0.6727, 0.5358], ["Ga", 0.8334, 0.0012, 0.5381], ["Ga", 0.6683, 0.1676, 0.5373], ["Ga", 0.8334, 0.4986, 0.5378], ["Ga", 0.0001, 0.833, 0.5378], ["Ga", 0.0004, 0.3322, 0.5379], ["N", 0.0, 0.5, 0.5232], ["N", 0.1667, 0.8333, 0.5232], ["N", 0.0, 0.0, 0.5232], ["N", 0.1667, 0.3333, 0.5232], ["N", 0.3333, 0.6667, 0.5232], ["N", 0.3333, 0.1667, 0.5232], ["N", 0.5, 0.5, 0.5232], ["N", 0.6667, 0.8333, 0.5232], ["N", 0.5, 0.0, 0.5232], ["N", 0.6667, 0.3333, 0.5232], ["N", 0.8333, 0.6667, 0.5232], ["N", 0.8333, 0.1667, 0.5232], ["Ga", 0.0, 0.5, 0.482], ["Ga", 0.1667, 0.8333, 0.482], ["Ga", 0.0, 0.0, 0.482], ["Ga", 0.1667, 0.3333, 0.482], ["Ga", 0.3333, 0.6667, 0.482], ["Ga", 0.3333, 0.1667, 0.482], ["Ga", 0.5, 0.5, 0.482], ["Ga", 0.6667, 0.8333, 0.482], ["Ga", 0.5, 0.0, 0.482], ["Ga", 0.6667, 0.3333, 0.482], ["Ga", 0.8333, 0.6667, 0.482], ["Ga", 0.8333, 0.1667, 0.482], ["N", 0.1667, 0.6667, 0.4685], ["N", 0.3333, 1.0, 0.4685], ["N", 0.1667, 0.1667, 0.4685], ["N", 0.3333, 0.5, 0.4685], ["N", 0.5, 0.8333, 0.4685], ["N", 0.5, 0.3333, 0.4685], ["N", 0.6667, 0.6667, 0.4685], ["N", 0.8333, 1.0, 0.4685], ["N", 0.6667, 0.1667, 0.4685], ["N", 0.8333, 0.5, 0.4685], ["N", 0.0, 0.8333, 0.4685], ["N", 1.0, 0.3333, 0.4685], ["Ga", 0.1667, 0.6667, 0.4272], ["Ga", 0.3333, 1.0, 0.4272], ["Ga", 0.1667, 0.1667, 0.4272], ["Ga", 0.3333, 0.5, 0.4272], ["Ga", 0.5, 0.8333, 0.4272], ["Ga", 0.5, 0.3333, 0.4272], ["Ga", 0.6667, 0.6667, 0.4272], ["Ga", 0.8333, 1.0, 0.4272], ["Ga", 0.6667, 0.1667, 0.4272], ["Ga", 0.8333, 0.5, 0.4272], ["Ga", 0.0, 0.8333, 0.4272], ["Ga", 1.0, 0.3333, 0.4272], ["N", 0.0, 0.5, 0.4137], ["N", 0.1667, 0.8333, 0.4137], ["N", 0.0, 0.0, 0.4137], ["N", 0.1667, 0.3333, 0.4137], ["N", 0.3333, 0.6667, 0.4137], ["N", 0.3333, 0.1667, 0.4137], ["N", 0.5, 0.5, 0.4137], ["N", 0.6667, 0.8333, 0.4137], ["N", 0.5, 0.0, 0.4137], ["N", 0.6667, 0.3333, 0.4137], ["N", 0.8333, 0.6667, 0.4137], ["N", 0.8333, 0.1667, 0.4137], ["Ga", 0.0, 0.5, 0.3725], ["Ga", 0.1667, 0.8333, 0.3725], ["Ga", 0.0, 0.0, 0.3725], ["Ga", 0.1667, 0.3333, 0.3725], ["Ga", 0.3333, 0.6667, 0.3725], ["Ga", 0.3333, 0.1667, 0.3725], ["Ga", 0.5, 0.5, 0.3725], ["Ga", 0.6667, 0.8333, 0.3725], ["Ga", 0.5, 0.0, 0.3725], ["Ga", 0.6667, 0.3333, 0.3725], ["Ga", 0.8333, 0.6667, 0.3725], ["Ga", 0.8333, 0.1667, 0.3725], ["N", 0.1667, 0.6667, 0.359], ["N", 0.3333, 1.0, 0.359], ["N", 0.1667, 0.1667, 0.359], ["N", 0.3333, 0.5, 0.359], ["N", 0.5, 0.8333, 0.359], ["N", 0.5, 0.3333, 0.359], ["N", 0.6667, 0.6667, 0.359], ["N", 0.8333, 1.0, 0.359], ["N", 0.6667, 0.1667, 0.359], ["N", 0.8333, 0.5, 0.359], ["N", 0.0, 0.8333, 0.359], ["N", 1.0, 0.3333, 0.359], ["H", 0.3333, 1.0, 0.3375], ["H", 0.1667, 0.1667, 0.3375], ["H", 0.3333, 0.5, 0.3375], ["H", 0.5, 0.8333, 0.3375], ["H", 0.6667, 0.6667, 0.3375], ["H", 0.6667, 0.1667, 0.3375], ["H", 0.8333, 0.5, 0.3375], ["H", 0.0, 0.8333, 0.3375], ["H", 1.0, 0.3333, 0.3375], ["Ga", 0.9952, 0.4942, 0.0014], ["Ga", 0.166, 0.8262, 0.9977], ["Ga", 0.0036, 0.0044, 0.0076], ["Ga", 0.1729, 0.339, 0.0014], ["Ga", 0.3313, 0.6708, 0.0], ["Ga", 0.3226, 0.1555, 0.9957], ["Ga", 0.5002, 0.4988, 0.9999], ["Ga", 0.6659, 0.834, 0.9973], ["Ga", 0.4994, 0.0038, 0.999], ["Ga", 0.6664, 0.3346, 0.0087], ["Ga", 0.8317, 0.6699, 0.9985], ["Ga", 0.8393, 0.17, 0.9975], ["N", 0.1617, 0.6624, 0.014], ["N", 0.3284, 0.9955, 0.0127], ["N", 0.1701, 0.1704, 0.0148], ["N", 0.3386, 0.5068, 0.0144], ["N", 0.5035, 0.8396, 0.0132], ["N", 0.4927, 0.3252, 0.0125], ["N", 0.6676, 0.669, 0.0132], ["N", 0.8326, 0.0004, 0.0127], ["N", 0.6721, 0.1685, 0.0134], ["N", 0.8318, 0.5045, 0.0147], ["N", 0.0023, 0.8348, 0.013], ["N", 0.0005, 0.3308, 0.0145], ["Ga", 0.1668, 0.6666, 0.0545], ["Ga", 0.3323, 0.9993, 0.0535], ["Ga", 0.1692, 0.1691, 0.0555], ["Ga", 0.3342, 0.5019, 0.0547], ["Ga", 0.5005, 0.8339, 0.0539], ["Ga", 0.4959, 0.332, 0.0548], ["Ga", 0.6669, 0.6676, 0.0539], ["Ga", 0.8306, 0.9995, 0.0547], ["Ga", 0.6673, 0.1642, 0.0551], ["Ga", 0.8353, 0.5029, 0.0557], ["Ga", 0.0009, 0.8316, 0.0548], ["Ga", 0.0, 0.3326, 0.0547], ["N", 0.0, 0.5, 0.0682], ["N", 0.1667, 0.8333, 0.0682], ["N", 0.0, 0.0, 0.0682], ["N", 0.1667, 0.3333, 0.0682], ["N", 0.3333, 0.6667, 0.0682], ["N", 0.3333, 0.1667, 0.0682], ["N", 0.5, 0.5, 0.0682], ["N", 0.6667, 0.8333, 0.0682], ["N", 0.5, 0.0, 0.0682], ["N", 0.6667, 0.3333, 0.0682], ["N", 0.8333, 0.6667, 0.0682], ["N", 0.8333, 0.1667, 0.0682], ["Ga", 0.0, 0.5, 0.1095], ["Ga", 0.1667, 0.8333, 0.1095], ["Ga", 0.0, 0.0, 0.1095], ["Ga", 0.1667, 0.3333, 0.1095], ["Ga", 0.3333, 0.6667, 0.1095], ["Ga", 0.3333, 0.1667, 0.1095], ["Ga", 0.5, 0.5, 0.1095], ["Ga", 0.6667, 0.8333, 0.1095], ["Ga", 0.5, 0.0, 0.1095], ["Ga", 0.6667, 0.3333, 0.1095], ["Ga", 0.8333, 0.6667, 0.1095], ["Ga", 0.8333, 0.1667, 0.1095], ["N", 0.1667, 0.6667, 0.123], ["N", 0.3333, 1.0, 0.123], ["N", 0.1667, 0.1667, 0.123], ["N", 0.3333, 0.5, 0.123], ["N", 0.5, 0.8333, 0.123], ["N", 0.5, 0.3333, 0.123], ["N", 0.6667, 0.6667, 0.123], ["N", 0.8333, 1.0, 0.123], ["N", 0.6667, 0.1667, 0.123], ["N", 0.8333, 0.5, 0.123], ["N", 0.0, 0.8333, 0.123], ["N", 1.0, 0.3333, 0.123], ["Ga", 0.1667, 0.6667, 0.1642], ["Ga", 0.3333, 1.0, 0.1642], ["Ga", 0.1667, 0.1667, 0.1642], ["Ga", 0.3333, 0.5, 0.1642], ["Ga", 0.5, 0.8333, 0.1642], ["Ga", 0.5, 0.3333, 0.1642], ["Ga", 0.6667, 0.6667, 0.1642], ["Ga", 0.8333, 1.0, 0.1642], ["Ga", 0.6667, 0.1667, 0.1642], ["Ga", 0.8333, 0.5, 0.1642], ["Ga", 0.0, 0.8333, 0.1642], ["Ga", 1.0, 0.3333, 0.1642], ["N", 0.0, 0.5, 0.1777], ["N", 0.1667, 0.8333, 0.1777], ["N", 0.0, 0.0, 0.1777], ["N", 0.1667, 0.3333, 0.1777], ["N", 0.3333, 0.6667, 0.1777], ["N", 0.3333, 0.1667, 0.1777], ["N", 0.5, 0.5, 0.1777], ["N", 0.6667, 0.8333, 0.1777], ["N", 0.5, 0.0, 0.1777], ["N", 0.6667, 0.3333, 0.1777], ["N", 0.8333, 0.6667, 0.1777], ["N", 0.8333, 0.1667, 0.1777], ["Ga", 0.0, 0.5, 0.219], ["Ga", 0.1667, 0.8333, 0.219], ["Ga", 0.0, 0.0, 0.219], ["Ga", 0.1667, 0.3333, 0.219], ["Ga", 0.3333, 0.6667, 0.219], ["Ga", 0.3333, 0.1667, 0.219], ["Ga", 0.5, 0.5, 0.219], ["Ga", 0.6667, 0.8333, 0.219], ["Ga", 0.5, 0.0, 0.219], ["Ga", 0.6667, 0.3333, 0.219], ["Ga", 0.8333, 0.6667, 0.219], ["Ga", 0.8333, 0.1667, 0.219], ["N", 0.1667, 0.6667, 0.2325], ["N", 0.3333, 1.0, 0.2325], ["N", 0.1667, 0.1667, 0.2325], ["N", 0.3333, 0.5, 0.2325], ["N", 0.5, 0.8333, 0.2325], ["N", 0.5, 0.3333, 0.2325], ["N", 0.6667, 0.6667, 0.2325], ["N", 0.8333, 1.0, 0.2325], ["N", 0.6667, 0.1667, 0.2325], ["N", 0.8333, 0.5, 0.2325], ["N", 0.0, 0.8333, 0.2325], ["N", 1.0, 0.3333, 0.2325], ["H", 0.3333, 1.0, 0.254], ["H", 0.1667, 0.1667, 0.254], ["H", 0.3333, 0.5, 0.254], ["H", 0.5, 0.8333, 0.254], ["H", 0.6667, 0.6667, 0.254], ["H", 0.6667, 0.1667, 0.254], ["H", 0.8333, 0.5, 0.254], ["H", 0.0, 0.8333, 0.254], ["H", 1.0, 0.3333, 0.254], ["O", 0.4162, 0.8354, 0.8816], ["O", 0.6775, 0.065, 0.8101], ["La", 0.6618, 0.9825, 0.6634], ["O", 0.8306, 0.647, 0.8065], ["La", 0.9461, 0.6258, 0.7236], ["O", 0.2893, 0.3268, 0.867], ["Mg", 0.1282, 0.9606, 0.72], ["O", 0.6687, 0.8081, 0.6324], ["O", 0.8954, 0.0609, 0.6838], ["O", 0.4034, 0.4044, 0.7396], ["O", 0.6439, 0.0931, 0.91], ["La", 0.6053, 0.827, 0.798], ["O", 0.2793, 0.6444, 0.7299], ["O", 0.4643, 0.5962, 0.9132], ["La", 0.0612, 0.1191, 0.8642], ["La", 0.8568, 0.6905, 0.8615], ["O", 0.6013, 0.3197, 0.6301], ["La", 0.9233, 0.1757, 0.7941], ["O", 0.166, 0.8368, 0.6326], ["La", 0.8127, 0.4055, 0.6579], ["O", 0.698, 0.3214, 0.7824], ["O", 0.1025, 0.4088, 0.91], ["La", 0.4687, 0.3011, 0.7052], ["O", 0.446, 0.0826, 0.8448], ["O", 0.8385, 0.9443, 0.7843], ["O", 0.7892, 0.6238, 0.6307], ["La", 0.053, 0.2233, 0.6555], ["O", 0.6477, 0.8413, 0.8474], ["O", 0.0298, 0.626, 0.8515], ["La", 0.6793, 0.5883, 0.9226], ["O", 0.7377, 0.3471, 0.8512], ["La", 0.2367, 0.8584, 0.8545], ["La", 0.8877, 0.464, 0.8112], ["La", 0.2345, 0.7073, 0.7772], ["O", 0.4468, 0.156, 0.7469], ["O", 0.9484, 0.455, 0.9645], ["La", 0.4936, 0.0974, 0.7956], ["O", 0.3653, 0.6561, 0.8162], ["La", 0.8072, 0.0098, 0.9213], ["La", 0.9574, 0.408, 0.8783], ["O", 0.3712, 0.8628, 0.6757], ["La", 0.0691, 0.9293, 0.9338], ["O", 0.6076, 0.8846, 0.7098], ["O", 0.1054, 0.1398, 0.8125], ["La", 0.4659, 0.6581, 0.8681], ["O", 0.8534, 0.6777, 0.9606], ["O", 0.0374, 0.9045, 0.8472], ["La", 0.4058, 0.9323, 0.722], ["La", 0.2935, 0.332, 0.9247], ["La", 0.6601, 0.2584, 0.9365], ["O", 0.025, 0.3589, 0.8312], ["O", 0.1843, 0.421, 0.6829], ["La", 0.1978, 0.6375, 0.6622], ["O", 0.505, 0.5, 0.962], ["O", 0.9826, 0.638, 0.6754], ["O", 0.1694, 0.8273, 0.7388], ["La", 0.6257, 0.4969, 0.7742], ["O", 0.2609, 0.126, 0.9597], ["O", 0.5243, 0.3261, 0.9122], ["La", 0.4796, 0.637, 0.7199], ["O", 0.5063, 0.054, 0.9622], ["O", 0.0323, 0.0243, 0.6296], ["O", 0.0042, 0.5224, 0.7637], ["O", 0.0764, 0.0423, 0.75], ["La", 0.0153, 0.8943, 0.7971], ["O", 0.4655, 0.8974, 0.7693], ["La", 0.2549, 0.4141, 0.8211], ["O", 0.8377, 0.1851, 0.6335], ["O", 0.2674, 0.0762, 0.6918], ["O", 0.8823, 0.1825, 0.7459], ["La", 0.5279, 0.5515, 0.639], ["La", 0.5132, 0.3203, 0.8602], ["Mg", 0.9744, 0.6121, 0.9439], ["O", 0.8517, 0.171, 0.9588], ["O", 0.2044, 0.9014, 0.9028], ["La", 0.0976, 0.3975, 0.7298], ["O", 0.1825, 0.3534, 0.964], ["La", 0.3704, 0.8758, 0.929], ["O", 0.3451, 0.7024, 0.9623], ["Mg", 0.4812, 0.6589, 0.9506], ["O", 0.6213, 0.562, 0.8692], ["O", 0.147, 0.7916, 0.9594], ["Mg", 0.0259, 0.35, 0.9469], ["La", 0.2717, 0.2173, 0.7698], ["O", 0.0139, 0.482, 0.6309], ["O", 0.0644, 0.1182, 0.9152], ["O", 0.5247, 0.0011, 0.6282], ["La", 0.8342, 0.9521, 0.7308], ["O", 0.6631, 0.8279, 0.9586], ["O", 0.5338, 0.5231, 0.6825], ["La", 0.6366, 0.0468, 0.86], ["O", 0.5895, 0.1697, 0.6895], ["O", 0.4417, 0.3541, 0.8064], ["La", 0.9482, 0.8191, 0.6576], ["O", 0.9069, 0.3975, 0.7042], ["O", 0.1657, 0.3605, 0.7754], ["La", 0.7248, 0.2573, 0.7347], ["O", 0.2992, 0.3066, 0.619], ["O", 0.8698, 0.1355, 0.8765], ["O", 0.3525, 0.6241, 0.6289], ["O", 0.6978, 0.4572, 0.7291], ["O", 0.6298, 0.6999, 0.757], ["O", 0.853, 0.5169, 0.9111], ["La", 0.3681, 0.0413, 0.6513], ["O", 0.9348, 0.8286, 0.7071], ["O", 0.849, 0.8202, 0.9054], ["O", 0.2311, 0.8898, 0.8032]]}, "definitions": "The barrier for holes is the channel's valence edge less the insulator's, and that for electrons is the insulator's conduction edge less the channel's. By our own rule, the glass's valence edge passes over one filled level for every 20 anions, which in oxides usually puts it 0.2 to 0.7 eV under the highest, and with nitrogen can put it further. Its conduction edge passes over up to as many empty levels that are spread over fewer than ten atoms.", "run_times": ["r²SCAN and HSE06 on the channel's crystal (4 atoms): 11 s on 16 vCPUs (Intel Xeon).", "melt, quench and vibrations of the glass with PET-MAD, 6 runs (93 atoms): 1,306 to 1,490 s each on 4 vCPUs (AMD EPYC, Intel Xeon).", "r²SCAN relaxation of the glass in the DFT code, 6 runs (93 atoms): 139 to 777 s each on 16 vCPUs (AMD EPYC).", "levels of the glass in the DFT code, once with HSE06 and twice with dielectric-dependent PBE0, 6 runs (93 atoms): 249 to 1,548 s each on 16 vCPUs (AMD EPYC, Intel Xeon).", "melt and quench of the insulator on the channel with PET-MAD, 10 runs (275 atoms): 1,322 to 2,074 s each on 16 vCPUs (AMD EPYC).", "r²SCAN relaxation of the stack in the DFT code, 10 runs (365 atoms): 658 to 1,052 s each on 16 vCPUs (AMD EPYC, Intel Xeon)."]}